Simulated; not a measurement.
{"formula": "Hf5Zr", "space_group": "P-62m", "property": "optical response and colour of a metal", "method": {"name": "r²SCAN", "program": "dft", "known_error": "In our tests on 21 metals, its reflectance near 633 nm missed the measured one by 4 percentage points in the median, but by 19 to 28 in copper, TiN and AuAl₂, and in an earlier test by 38 in VN."}, "notes": ["The spectrum is that of independent particles, without local fields or spin–orbit coupling. The free electrons' damping isn't calculated, but taken as 0.1 eV. The transitions between bands are smeared by 0.1 eV, and their lifetimes, which would smooth peaks and dips, are left out.", "A reflectance is a flat surface's at normal incidence, and the colour is that of its mirror reflection in daylight. They and ε are means over polarisations. The film is free-standing and has that mean ε, and the sunlight is AM1.5G. The sphere is far smaller than the wavelength, and a value for a range is a mean over photon energy.", "The lowest plasmon is taken as the first energy at which ε₁ rises through zero with an ε₂ under 2, or under 5 if that zero is sharp. The strongest peak of energy loss can lie far higher. Over 8 eV ε₁ often grazes zero, so the plasmon can be many eV wide, and another zero could have counted. Its energy hasn't been tested against measurement."], "structure": {"cell": {"a": 5.555, "c": 5.064}, "sites": [["Hf", "2c", "1/3", "2/3", 0], ["Hf", "3g", 0.3365, 0, 0.5], ["Zr", "1a", 0, 0, 0]], "relaxed_in": "r²SCAN", "starting_structure": "a calculated one from the Open Quantum Materials Database"}, "values": {"unscreened_plasma_energy_of_free_electrons_eV": 3.94, "least_unscreened_plasma_energy_over_polarisations_eV": 3.88, "polarisation_of_plasmon_and_onset": "none, as they are those of the mean ε", "lowest_plasmon_eV": 9.15, "interband_onset_eV": null, "reflectance_percent": {"450 nm": 57, "550 nm": 58, "633 nm": 56, "650 nm": 55}, "permittivity_at_633_nm": {"ε1": 2.6, "ε2": 29}, "interband_ε2": {"0.5 eV": 13, "0.75 eV": 35, "1 eV": 45, "1.25 eV": 30, "1.5 eV": 26, "2 eV": 28, "3 eV": 18, "5 eV": 6.5}, "colour_CIELAB": {"L*": 81, "a*": -3, "b*": 0, "C*": 3}, "sunlight_absorbed_by_an_opaque_piece_percent": 42, "daylight_through_a_10_nm_film_percent": 17, "width_of_hyperbolic_range_eV": 0.0, "absorption_of_a_small_sphere_in_water_um2_per_um3": {"400 to 700 nm": 11, "700 to 1350 nm": 4.3}, "mean_interband_ε2_from_800_to_2500_nm": 32}, "ground_state": {"method": "r²SCAN", "program": "dft", "energy_above_hull_meV_per_atom": 12, "magnetic_order": "none"}, "notes_on_the_results": {"notes": ["The free electrons' plasma energy is 3.94 eV (3.9 across c and 4.1 along c). The mean ε₁ first rises through zero at 0.57 eV, but with an ε₂ of 26 that is too damped to count as a plasmon. The lowest zero that is sharp, or has little loss, is the plasmon at 9.15 eV.", "Up to 8 eV, the mean ε₂ of the transitions between bands has a local peak of 47 at 1.0 eV. It is already over 1 at 0.3 eV, the lowest energy that is looked at, so no onset is given. A clear window, in which it stays under 1 just above the plasmon, is looked for only where the plasmon lies under 5 eV.", "At 633 nm, by axis, ε is 7.4 + 20i across c and −7.0 + 48i along c. Depending on the polarisation, it reflects 49% across c and 69% along c, a contrast of 20 points.", "The absorption of a small sphere of it in water has no strong, clear peak between 0.5 and 5 eV, but rises to 80 μm² per μm³ by 5 eV. The sphere's plasmon needs ε₁ near −3.5 and a small ε₂.", "From 1.92 eV to 2.52 eV, ε₁ is negative for one polarisation and positive for another, and that is the widest of several such stretches. But to count as hyperbolic it has to be larger in size than ε₂ in both, and no such range is 0.05 eV wide. Within that stretch it comes nearest at 2.12 eV, where ε is 9.7 + 21i across c and −17 + 30i along c."]}, "run_times": {"this_property": ["r²SCAN single point with independent-particle optics (6 atoms, 576 k-points, 143 bands, k·p interpolation between the k-points): 1.7 min on 4 vCPUs (AMD EPYC)."]}}